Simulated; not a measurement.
{"formula": "Ba4Zr3S10", "space_group": "I4/mmm", "property": "Seebeck coefficient against doping and temperature", "of": {"carriers": "holes"}, "method": {"name": "Boltzmann equation at a constant relaxation time, on r²SCAN's bands with spin–orbit coupling and without rVV10", "program": "The DFT code and BoltzTraP2 26.3.1", "known_error": "In our tests on 18 doped crystals with gaps under 1 eV in r²SCAN, it missed 76 measured coefficients by 24 μV/K in the median, and nine in ten by under 100. Our checks add no k-points between the lines that a note describes, so a value can occasionally be off by several times what they show, above all where many bands cross near an edge, as in a supercell."}, "notes": ["Each mass is that of one parabolic band with as many holes and the same conductivity or Seebeck coefficient. Those are of the holes alone, and count the undoped crystal's own among them.", "While one sign of carrier conducts, the coefficient depends on how the relaxation time changes with energy, and not on its length. The second set of values has scattering in proportion to the density of states, which in doped crystals missed measurements by more, nearly always falling short, and sometimes had the wrong sign.", "Doping only moves the Fermi level in the static crystal's bands, which is crude at 10²¹ per cm³. Phonon drag and polarons are left out, and whether the crystal can be so doped or so heated isn't calculated."], "caution": "Some of these results are doubtful; see the notes after them.", "values": {"net_doping_per_cm3": [1e+18, 1e+19, 1e+20, 1e+21], "seebeck_coefficient_microvolt_per_K": {"300 K": [642, 446, 264, 103], "600 K": [628, 536, 340, 146], "900 K": [-263, 351, 371, 176]}, "seebeck_coefficient_with_scattering_by_density_of_states_microvolt_per_K": {"300 K": [534, 338, 167, 120], "600 K": [null, 496, 317, 159], "900 K": [-456, -231, 340, 174]}, "seebeck_coefficient_by_axis_microvolt_per_K": {"a": {"300 K": [670, 473, 286, 107], "600 K": [628, 546, 350, 150], "900 K": [-275, 343, 376, 178]}, "c": {"300 K": [null, null, null, null], "600 K": [null, null, null, null], "900 K": [null, null, null, null]}}, "conductivity_over_relaxation_time_1e18_per_ohm_m_s": {"300 K": [0.015, 0.15, 1.4, 13], "600 K": [0.014, 0.13, 1.3, 13], "900 K": [0.16, 0.17, 1.3, 13]}, "conductivity_over_relaxation_time_by_axis_1e18_per_ohm_m_s": {"a": {"300 K": [0.018, 0.18, 1.8, 18], "600 K": [0.02, 0.18, 1.8, 18], "900 K": [0.23, 0.24, 1.9, 19]}, "c": {"300 K": [null, null, null, null], "600 K": [null, null, null, null], "900 K": [null, null, null, null]}}, "undoped_seebeck_coefficient_microvolt_per_K": {"600 K": -487, "900 K": -328}, "undoped_seebeck_coefficient_with_scattering_by_density_of_states_microvolt_per_K": {"600 K": -659, "900 K": -446}, "undoped_seebeck_coefficient_by_axis_microvolt_per_K": {"a": {"600 K": -504, "900 K": -337}, "c": {"600 K": null, "900 K": null}}, "undoped_conductivity_over_relaxation_time_1e18_per_ohm_m_s": {"600 K": 0.01, "900 K": 0.19}, "undoped_conductivity_over_relaxation_time_by_axis_1e18_per_ohm_m_s": {"a": {"600 K": 0.016, "900 K": 0.28}, "c": {"600 K": null, "900 K": null}}, "undoped_carriers_of_each_sign_per_cm3": {"600 K": 1e+17, "900 K": 1.9e+18}, "fermi_level_below_the_valence_band_top_eV": {"300 K": [-0.12, -0.06, 0.0, 0.1], "600 K": [-0.31, -0.19, -0.07, 0.09], "900 K": [-0.44, -0.33, -0.15, 0.06]}, "conductivity_mass_in_electron_masses": {"300 K": [1.8, 1.8, 2.0, 2.2], "600 K": [2.1, 2.1, 2.1, 2.2], "900 K": [2.1, 2.1, 2.1, 2.1]}, "seebeck_mass_in_electron_masses": {"300 K": [3.2, 3.2, 3.5, 3.7], "600 K": [3.3, 3.3, 3.3, 2.9], "900 K": [2.9, 2.9, 2.8, 2.6]}, "highest_power_factor_over_relaxation_time_1e10_W_per_m_K2_s": {"300 K": 15, "600 K": 28, "900 K": 41}, "doping_at_that_power_factor_per_cm3": {"300 K": 6e+20, "600 K": 7e+20, "900 K": 1e+21}, "seebeck_coefficient_at_that_power_factor_microvolt_per_K": {"300 K": 147, "600 K": 172, "900 K": 176}, "gap_of_these_bands_eV": 0.74}, "structure": {"cell": {"a": 5.001, "c": 35.61}, "sites": [["Ba", "4e", 0, 0, 0.3001], ["Ba", "4e", 0, 0, 0.4322], ["Zr", "2a", 0, 0, 0], ["Zr", "4e", 0, 0, 0.143], ["S", "4c", 0, 0.5, 0], ["S", "4e", 0, 0, 0.0705], ["S", "4e", 0, 0, 0.2132], ["S", "8g", 0, 0.5, 0.1392]], "relaxed_in": "r²SCAN+rVV10", "starting_structure": "a calculated one from the Materials Project"}, "ground_state": {"method": "r²SCAN+rVV10", "program": "dft", "energy_above_hull_meV_per_atom": 13, "magnetic_order": "none"}, "notes_on_the_results": {"notes": ["The undoped crystal's own electrons and holes change the coefficient by 10 μV/K or more up to 10¹⁸ per cm³ at 600 K and up to 10¹⁹ at 900 K, and the second set's often at heavier doping and lower temperature too. Those values, of which some even have their sign reversed, hang on the gap, and on giving electrons and holes the same relaxation time. r²SCAN usually makes a gap too narrow. HSE06 gives these bands a gap of 1.18 eV.", "The bands have a gap of 0.74 eV, against a gap of 0.74 eV without spin–orbit coupling.", "The sums count the calculated bands' states within 1.2 eV of the band edges, with BoltzTraP2's limit on the Fermi function's argument (fd._FD_XMAX) set to 60. For the second set, our script finds the mean squared velocity at each energy in bins of 0.005 meV, on up to eight randomly shifted k-meshes.", "BoltzTraP2 interpolated the bands from 396 k-points that symmetry leaves distinct, and misses further points near the edges by about 1 meV. The crystal's lattice planes lie up to 17.8 Å apart, so each k-point near a band edge was put on a line of 16 across the zone, at right angles to those planes. As a check, the sums were repeated with lines of half as many, and with a Fourier series that is smoother from one line to the next, each time with other random shifts. That changes the given tables of Seebeck coefficients and conductivities by 4% or less, with a coefficient's size taken as at least 86 μV/K and at most 500. Any that it changes by over 5%, or doesn't give, is null, as is an axis's coefficient wherever its conductivity is. So is any mass or power factor that rests on one, or itself changes by over 10%, or whose best doping isn't settled.", "The undoped values hang on the gap, and the coefficient above all on the assumption that electrons and holes have the same relaxation time. At 300 K so few carriers cross the gap that they aren't given.", "The values without an axis are for grains of all orientations side by side. It can conduct under 5% as well along c as it does at best, so the coefficient there is of little use, and a few carriers of the other sign can set it.", "The highest power factor is sought among the dopings of 10¹⁷ to 10²¹ per cm³ that give the coefficient the carriers' own sign, and leave the Fermi level within 0.5 eV of the gap. At 900 K it is still rising at one of those limits.", "The remaining notes are on the crystal's structure and ground state.", "At its size, the gap in r²SCAN+rVV10 is typically 20 to 40% too narrow, by our tests, and can be under half the real one."]}, "run_times": {"this_property": ["r²SCAN single point, 2 runs (17 atoms): 8 s (25 k-points) and 24 s (128 k-points) on 4 vCPUs (AMD EPYC).", "r²SCAN single point with band energies (17 atoms, 49 k-points, bands at 44 k-points): 10 s on 16 vCPUs (AMD EPYC).", "r²SCAN single point with band energies (17 atoms, 49 k-points, bands at 7 k-points): 18 s on 4 vCPUs (AMD EPYC).", "r²SCAN+SOC single point with band energies, 5 runs (17 atoms, 49 k-points): from 25 s (bands at 21 k-points) to 3.2 min (bands at 138 k-points) on 16 vCPUs, summing to 8.1 min.", "BoltzTraP2, band interpolation and Boltzmann transport, 3 runs (17 atoms, 15 bands): from 11 s (218 irreducible k-points) to 17 s (396 irreducible k-points) on 4 vCPUs (AMD EPYC), summing to 44 s.", "Together these used 2.3 vCPU-hours."]}}